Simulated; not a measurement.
{"formula": "TbNiGe2", "space_group": "Cmcm", "property": "plasma frequency and Fermi velocity", "method": {"name": "r²SCAN", "program": "Our DFT code and BoltzTraP2 26.3.1", "known_error": "In our tests on 28 metals, its plasma frequencies missed the measured ones by 13% in the median and were mostly too high, most of all in the magnets Fe and FeSn, at 1.7 and 2.6 times the measured."}, "notes": ["BoltzTraP2 interpolated the bands from 265 irreducible k-points. The sums over the Fermi surface are at 300 K, without spin–orbit coupling. The plasma frequency is Drude's, unscreened. All electrons are taken to have one mean free path λ, which isn't calculated. Correlations that make electrons heavier are left out.", "The remaining notes are on the crystal's structure and ground state.", "Tb is calculated as trivalent, with its 4f electrons held in the core, so their moment and levels are left out. Its PAW file is pslibrary's, regenerated with an added f projector that was set by agreement with VASP."], "caution": "The crystal's structure or ground state is in some doubt; see the notes after the results.", "structure": {"cell": {"a": 4.098, "b": 16.622, "c": 4.131}, "sites": [["Tb", "4c", 0, 0.1084, 0.25], ["Ni", "4c", 0, 0.3207, 0.25], ["Ge", "4c", 0, 0.4582, 0.25], ["Ge", "4c", 0, 0.7491, 0.25]], "relaxed_in": "r²SCAN", "starting_structure": "a measured one from the Crystallography Open Database"}, "values": {"plasma_frequency_eV": 4.51, "rms_fermi_velocity_1e5_m_per_s": 5.9, "resistivity_times_mean_free_path_1e-16_ohm_m2": 15.6, "lowest_plasma_frequency_eV": 3.5, "highest_plasma_frequency_eV": 5.01, "resistivity_times_mean_free_path_along_best_axis_1e-16_ohm_m2": 12.9, "resistivity_times_mean_free_path_along_worst_axis_1e-16_ohm_m2": 23.9}, "ground_state": {"method": "r²SCAN", "program": "our DFT code", "energy_above_hull_meV_per_atom": 0, "magnetic_order_without_4f_moments": "none"}, "notes_on_the_results": {"notes": ["The plasma frequency is 5.01 eV along a, 4.86 along c and 3.50 along b, with a root mean square of 4.51.", "The resistivity times λ is 12.9 × 10⁻¹⁶ Ω m² along a, 13.8 along c and 23.9 along b, with a harmonic mean of 15.6.", "The remaining notes are on the crystal's structure and ground state.", "Learned potentials relaxed some other structures of this formula and put them higher, and DFT didn't calculate them, so one may still be lower."]}, "run_times": {"this_property": ["Our DFT code, r²SCAN single point with band energies (8 atoms, 320 k-points, bands at 112 k-points): 19 s on 4 vCPUs (AMD EPYC).", "Our DFT code, r²SCAN single point with band energies, 2 runs (8 atoms, 320 k-points): 8 s (bands at 265 k-points) and 15 s (bands at 320 k-points) on 16 vCPUs (AMD EPYC).", "BoltzTraP2, band interpolation and Boltzmann transport, 2 runs (8 atoms, 5 bands): 8 s (112 irreducible k-points) and 9 s (265 irreducible k-points) on 4 vCPUs (AMD EPYC).", "Together these used 8.5 vCPU-minutes."]}}